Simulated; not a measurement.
{"formula": "Nb2IrZn", "space_group": "Pmmm", "property": "plasma frequency and Fermi velocity", "method": {"name": "r²SCAN", "program": "The DFT code and BoltzTraP2 26.3.1", "known_error": "In our tests on 28 metals, its plasma frequencies missed the measured ones by 13% in the median and were mostly too high, most of all in the magnets Fe and FeSn, at 1.7 and 2.6 times the measured."}, "notes": ["BoltzTraP2 interpolated the bands from 1332 irreducible k-points. The sums over the Fermi surface are at 300 K, without spin–orbit coupling. The plasma frequency is Drude's, unscreened. All electrons are taken to have one mean free path λ, which isn't calculated. Correlations that make electrons heavier are left out."], "structure": {"cell": {"a": 2.85, "b": 4.021, "c": 5.514}, "sites": [["Nb", "2q", 0, 0, 0.2442], ["Ir", "1f", 0.5, 0.5, 0], ["Zn", "1h", 0.5, 0.5, 0.5]], "relaxed_in": "r²SCAN", "starting_structure": "a calculated one from the Alexandria database"}, "values": {"plasma_frequency_eV": 5.71, "rms_fermi_velocity_1e5_m_per_s": 5.93, "resistivity_times_mean_free_path_1e-16_ohm_m2": 9.67, "lowest_plasma_frequency_eV": 5.48, "highest_plasma_frequency_eV": 5.86, "resistivity_times_mean_free_path_along_best_axis_1e-16_ohm_m2": 9.02, "resistivity_times_mean_free_path_along_worst_axis_1e-16_ohm_m2": 10.7}, "ground_state": {"method": "r²SCAN", "program": "dft", "energy_above_hull_meV_per_atom": 73, "magnetic_order": "none"}, "notes_on_the_results": {"notes": ["The plasma frequency is 5.86 eV along b, 5.79 along c and 5.48 along a, with a root mean square of 5.71. On their own k-mesh, these sums have 0.56 states per eV and atom at the Fermi level.", "The resistivity times λ is 9.02 × 10⁻¹⁶ Ω m² along a, 9.46 along c and 10.7 along b, with a harmonic mean of 9.67."]}, "run_times": {"this_property": ["r²SCAN single point with band energies, 4 runs (4 atoms, 700 k-points): from 13 s (bands at 210 k-points) to 20 s (bands at 320 k-points) on 4 vCPUs (Intel Xeon), summing to 71 s.", "r²SCAN single point with band energies (4 atoms, 700 k-points, bands at 1,332 k-points): 9 s on 16 vCPUs (Intel Xeon).", "BoltzTraP2, band interpolation and Boltzmann transport, 3 runs (4 atoms): from 10 s (4 bands, 210 irreducible k-points) to 17 s (4 bands, 1,332 irreducible k-points) on 4 vCPUs (AMD EPYC), summing to 38 s.", "Together these used 9.7 vCPU-minutes."]}}